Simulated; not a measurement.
{"title": "Co-reactant's ligand exchange, on α-cristobalite SiO₂(101) with 4.9 single silanols per nm²: first SiH(NMe₂)₃ binds at O–H and loses NMe₂ as HNMe₂; then H₂O replaces the grafted group's NMe₂ with OH, releasing HNMe₂ (twice); and in this step H₂O replaces the grafted group's H with OH, releasing H₂", "sort": "co-reactant's ligand exchange", "process": "Steps of this sort occur in a co-reactant's half-cycle of atomic layer deposition. These molecules and this surface are one of many combinations that were calculated for comparison, and need not be a working process.", "equation": "O–SiH(OH)₂* + H₂O → O–Si(OH)₃* + H₂", "notation": "A star marks what is bound to the surface. The atoms before a grafted atom count the surface's hydrogens that its ligands have taken, and it may be bonded to more. NMe₂ is dimethylamido.", "surface": "α-cristobalite SiO₂(101) with 4.9 single silanols per nm², carrying the product of O–H* + SiH(NMe₂)₃ → O–SiH(NMe₂)₂* + HNMe₂, and then of O–SiH(NMe₂)₂* + H₂O → O–SiH(NMe₂)(OH)* + HNMe₂, and then of O–SiH(NMe₂)(OH)* + H₂O → O–SiH(OH)₂* + HNMe₂. Its Si atom is bonded to one O of the face's own", "molecules": ["SiH(NMe₂)₃, tris(dimethylamino)silane (3DMAS)", "H₂O, water", "H₂, hydrogen"], "method": {"slab": "The slab was cut from the bulk crystal, with two sheets of tetrahedra. Its lowest layers are held at the bulk's places, and their cut bonds are capped with H. Its top was annealed with the learned potential PET-MAD-S 1.6, and r²SCAN+rVV10 then chose among several forms. The cell has r²SCAN+rVV10's own lattice constants. For this record DFT relaxed all but the 40 held atoms of the slab's 117 (Si₃₃H₁₈O₆₆), in a periodic cell of 12.86 by 12.86 Å at 99° (1.63 nm²) that is 25 Å high. Any DFT that went into making the slab beforehand, as for its lattice constants, was done in our DFT code, another plane-wave PAW code.", "dft": "Plane-wave PAW DFT in VASP 6.6.1, with a cutoff of 500 eV, the Γ point alone, Gaussian smearing of 0.01 eV and a dipole correction. Each gas is one molecule in a box, at the same cutoff. The PAW datasets are VASP's H_GW, O_GW_new and Si, whose projectors are applied in real space on slabs. Structures were converged on r²SCAN+rVV10's own forces, to 0.03 eV/Å unless a doubt says otherwise, by our optimiser, in which a learned potential only chooses the next point. Each energy is then a single point from a fresh start, with its total moment held at a whole number. Where a closed shell on a slab had orbitals that polarise easily, or a narrow gap, a start with opposed moments was tried too, and a triplet if that won, if the gap was narrow or, in r²SCAN+rVV10, if one atom had filled and empty levels close together. A molecule with a small gap was tried at other total moments. Other methods began from r²SCAN+rVV10's moments, and on a slab kept an open shell's total. The lowest state is given, and that search can miss a lower one. The values in HSE06-D3(BJ), rev-vdW-DF2 and RPBE are such single points on r²SCAN+rVV10's structures, and not those methods' own minima or saddles. RPBE has no dispersion term, so can put a state that dispersion binds, as it does a large adsorbed molecule, far too high. Short launches in RPBE start each run, seed its spins, and print the charges of r²SCAN+rVV10's orbitals, which they then hold still. Their energies and forces, of which VASP can warn, aren't used.", "search": "Paths were searched with the potential PET-MAD (PET-MAD-S 1.6, learned from r²SCAN without spin), with D3(BJ) added. From 3 choices of reacting atoms it relaxed 224 poses with the bonds half made, tried to climb from 32 of them to saddles, and drove the bonds from 20 other starts, and found 48 paths, repeats included. The choices were of these sorts: at the grafted Si, with the molecule's hydrogen going straight to the H; at the grafted Si, with the molecule's proton passed on by an OH bonded to one Si. A second learned potential made 179 further searches for saddles and relaxed 200 poses of the adsorbed gas. The path that is given began as the second potential's proposal. 10 of the lowest paths were then tried in DFT. The record gives one that runs downhill from the gas if there is one, and otherwise the lowest, preferring those without side reactions. Each saddle has a negative curvature in DFT, and was followed down on both sides. A lower path, or another reaction altogether, may exist. Any barrier between the gas and the path's start wasn't searched for in DFT.", "clusters": "A value “on a cluster” is the slab's in HSE06-D3(BJ), plus the named method's less HSE06-D3(BJ)'s on H10O5Si2, which is cut from each structure around the reacting atoms, with H on its 4 cut bonds. A gas is its own cluster. Those runs are PySCF's, all-electron and scalar-relativistic (X2C), with density fitting and no counterpoise correction. The functionals are in x2c-TZVPPall with added diffuse functions, and the VV10 and rVV10 terms are evaluated on densities that were converged without them. CCSD(T) is on restricted Hartree–Fock orbitals in x2c-TZVPPall, with a frozen core, and without the empty natural orbitals that MP2 and HSE06 hardly fill. MP2 adds those orbitals and the step to x2c-QZVPPall with diffuse functions, without extrapolating. Whatever the cluster leaves out, such as most of a molecule's binding by dispersion, stays the hybrid's. As a test of the cut, the change from r²SCAN+rVV10 to HSE06-D3(BJ) in the barrier differs by 0.04 eV between cluster and slab, or 2% of that value. In six other cases, ωB97M-V's values on a cluster lay a mean 0.07 eV (6%) from its values on the whole slab in our DFT code, mostly binding more, and 0.19 eV (25%) for one adsorption.", "zero_point_terms": "They are harmonic, from the vibrations of 13 atoms at and around the reacting bonds, with all the others held. Each is for r²SCAN+rVV10's own states, and needn't suit a method whose value is between others. DFT's are from central differences of 0.03 Å, which soften the turning of an X–H, so that a free H₂'s or HF's reads up to about 200i cm⁻¹. "}, "known_errors": ["This sort of step missed our check against measurements. Against 4 measured apparent activation energies, of silanes with silica's OH and of water with Al–CH₃, with zero-point terms added, r²SCAN+rVV10 was off by 0.27 eV on average (31% of their mean size), and too low in 2. On the same structures the error was 0.26 eV (30%) in HSE06-D3(BJ), 0.28 eV (33%) in rev-vdW-DF2, 0.48 eV (56%) in RPBE. Of 5 differences over 0.3 eV between those cases, r²SCAN+rVV10 had the right sign in 3, and was off by 0.45 eV (55%) on average. One reference was measured in supercritical CO₂, and one is our slope through two measured rates. No barrier of a metal precursor, or on a nitride, was checked. As a rough test of energies, one molecule's ligand exchanges in r²SCAN+rVV10 released this share of a whole cycle's measured heat, which includes the film's condensation: 72% for Al₂O₃. These checks, and any counts of repeated searches, are from calculations in our DFT code, another code. On our DFT code's structures for 81 cases, VASP's barriers and energies differed from that code's by a mean 0.016 eV in r²SCAN+rVV10 (1.4% of their mean size), by 0.009 eV or less in HSE06-D3(BJ) and RPBE (under 1%), and by 0.031 eV in rev-vdW-DF2 (3%). In the 38 quickest of 64 cases that were repeated whole, r²SCAN+rVV10's values differed by a median 0.013 eV (1%). But three of those searches ended with another path or site, and had values up to fourfold, or 1.5 eV, apart.", "In 97 random steps of this kind, searched with one potential, a second search with twice the tries found a path more than 0.1 eV lower, or one with no barrier, in 16, where barriers averaged 0.9 eV. Three slower ones hadn't ended, and neither search can find a mechanism that wasn't among its routes.", "In our DFT code, a finer k-mesh moved barriers and reaction energies by under 0.01 eV on average (under 1%), and by 0.17 eV at most.", "Energies are electronic ones, extrapolated to no smearing, with no zero-point, thermal or entropy terms and no spin–orbit coupling. They hold for this slab and coverage, and the slab's size wasn't varied for this case."], "doubts": ["Some of these results are doubtful; see the notes after them."], "reacting_bonds": {"site_and_mechanism": "at the grafted Si, with the molecule's proton passed on by an OH bonded to one Si", "bonds_to_form": ["Si111–O118", "H119–O97", "H108–H112"], "bonds_to_break": ["O118–H119", "O97–H108", "Si111–H112"]}, "outcome": "One saddle was found on the path.", "values": [{"quantity": "barrier", "definition": "The energy of the saddle less that of the adsorbed complex. The path itself starts 0.92 eV above the latter, and no barrier between those two was calculated.", "eV": {"r²SCAN+rVV10": 1.76, "CCSD(T) on a cluster": 2.12, "HSE06-D3(BJ)": 1.88, "rev-vdW-DF2": 1.74, "RPBE": 1.8, "ωB97M-V on a cluster": 2.04}, "agreement": "The slab's 3 methods with dispersion span 0.14 eV, or 8% of r²SCAN+rVV10's value.", "zero_point_term_to_add_eV": {"r²SCAN+rVV10": -0.17}}, {"quantity": "saddle's energy from the gas", "definition": "The energy of the saddle less that of the reactants apart. It's negative where the saddle lies below the gas's level.", "eV": {"r²SCAN+rVV10": 0.99, "CCSD(T) on a cluster": 1.39, "HSE06-D3(BJ)": 1.14, "rev-vdW-DF2": 1.03, "RPBE": 1.4, "ωB97M-V on a cluster": 1.3}, "agreement": "The slab's 3 methods with dispersion agree on the sign, and span 0.15 eV, or 15% of r²SCAN+rVV10's value. RPBE, without dispersion, has the same sign as r²SCAN+rVV10.", "zero_point_term_to_add_eV": {"r²SCAN+rVV10": -0.06}}, {"quantity": "reverse barrier", "definition": "The energy of the saddle less that of the path's end.", "eV": {"r²SCAN+rVV10": 2.0, "CCSD(T) on a cluster": 2.36, "HSE06-D3(BJ)": 2.04, "rev-vdW-DF2": 1.96, "RPBE": 2.09, "ωB97M-V on a cluster": 2.25}, "agreement": "The slab's 3 methods with dispersion span 0.08 eV, or 4% of r²SCAN+rVV10's value.", "zero_point_term_to_add_eV": {"r²SCAN+rVV10": 0.04}}, {"quantity": "adsorption energy", "definition": "The energy of the adsorbed complex less that of the reactants apart. It's negative where the gas binds, before it reacts. Only places near the reacting sites were searched.", "eV": {"r²SCAN+rVV10": -0.77, "CCSD(T) on a cluster": -0.74, "HSE06-D3(BJ)": -0.74, "rev-vdW-DF2": -0.71, "RPBE": -0.4, "ωB97M-V on a cluster": -0.74}, "agreement": "The slab's 3 methods with dispersion agree on the sign, and span 0.06 eV, or 8% of r²SCAN+rVV10's value. RPBE, without dispersion, has the same sign as r²SCAN+rVV10.", "zero_point_term_to_add_eV": {"r²SCAN+rVV10": 0.11}}, {"quantity": "reaction energy", "definition": "The energy of the products apart less that of the reactants apart. It's negative where the step releases energy. The surface after was relaxed from this path's end, and may not be in its lowest form.", "eV": {"r²SCAN+rVV10": -0.91, "CCSD(T) on a cluster": -0.86, "HSE06-D3(BJ)": -0.78, "rev-vdW-DF2": -0.83, "RPBE": -0.72, "ωB97M-V on a cluster": -0.84}, "agreement": "The slab's 3 methods with dispersion agree on the sign, and span 0.13 eV, or 14% of r²SCAN+rVV10's value. RPBE, without dispersion, has the same sign as r²SCAN+rVV10.", "zero_point_term_to_add_eV": {"r²SCAN+rVV10": -0.17}}, {"quantity": "reaction energy to the lowest product found", "definition": "The same equation's energy, to the lowest product of a separate search over sites and conformers, which a learned potential proposed and DFT relaxed. No path to that product was calculated. This case's series take this value. Its route or site, before it relaxed: at the grafted Si, with the molecule's hydrogen going straight to the H. In it Si111 is bonded to O104, O118, O113 and O115; O118 is bonded to H120 and Si111.", "eV": {"r²SCAN+rVV10": -1.07, "HSE06-D3(BJ)": -0.92, "rev-vdW-DF2": -0.97, "RPBE": -0.8}, "agreement": "The slab's 3 methods with dispersion agree on the sign, and span 0.15 eV, or 14% of r²SCAN+rVV10's value. RPBE, without dispersion, has the same sign as r²SCAN+rVV10."}, {"quantity": "reaction energy before anything leaves", "definition": "The energy of the path's end less that of the reactants apart.", "eV": {"r²SCAN+rVV10": -1.01, "CCSD(T) on a cluster": -0.97, "HSE06-D3(BJ)": -0.9, "rev-vdW-DF2": -0.93, "RPBE": -0.69, "ωB97M-V on a cluster": -0.95}, "agreement": "The slab's 3 methods with dispersion agree on the sign, and span 0.11 eV, or 11% of r²SCAN+rVV10's value. RPBE, without dispersion, has the same sign as r²SCAN+rVV10.", "zero_point_term_to_add_eV": {"r²SCAN+rVV10": -0.1}}, {"quantity": "desorption energy of what leaves", "definition": "The energy of the products apart less that of the path's end. It includes the surface's relaxation afterwards, and no barrier to it was searched for.", "eV": {"r²SCAN+rVV10": 0.1, "CCSD(T) on a cluster": 0.11, "HSE06-D3(BJ)": 0.12, "rev-vdW-DF2": 0.1, "RPBE": -0.03, "ωB97M-V on a cluster": 0.11}, "agreement": "The slab's 3 methods with dispersion agree on the sign, and span 0.02 eV.", "zero_point_term_to_add_eV": {"r²SCAN+rVV10": -0.07}}], "rate_constants": {"about": "log₁₀ of rates in s⁻¹ over one saddle at one site, by harmonic transition-state theory. Each takes its method's energies, and r²SCAN+rVV10's quantum vibrations of the atoms that the zero-point terms cover, with those under 50 cm⁻¹ raised to that. The spread is that of the methods with dispersion. It isn't the whole error, since tunnelling, other paths, anharmonic motion and the other atoms' entropy are left out. None is given where a barrier is too low for the theory, or from a molecule that the method binds by under 3kT. They haven't been checked against measurements, and aren't rates of growth or etching.", "tables": [{"of": "From the gas over the saddle. It's for a free site and an ideal gas at 1 Torr, and holds while adsorbed molecules mostly desorb again. None is given where they would mostly fill the site.", "rates": [{"celsius": 100, "log10_per_second": {"r²SCAN+rVV10": -10.2, "CCSD(T) on a cluster": -15.5, "HSE06-D3(BJ)": -12.2, "rev-vdW-DF2": -10.6, "RPBE": -15.7, "ωB97M-V on a cluster": -14.3}, "spread_in_decades": 5.3}, {"celsius": 200, "log10_per_second": {"r²SCAN+rVV10": -7.6, "CCSD(T) on a cluster": -11.8, "HSE06-D3(BJ)": -9.2, "rev-vdW-DF2": -8.0, "RPBE": -11.9, "ωB97M-V on a cluster": -10.9}, "spread_in_decades": 4.2}, {"celsius": 300, "log10_per_second": {"r²SCAN+rVV10": -5.9, "CCSD(T) on a cluster": -9.4, "HSE06-D3(BJ)": -7.2, "rev-vdW-DF2": -6.2, "RPBE": -9.5, "ωB97M-V on a cluster": -8.6}, "spread_in_decades": 3.5}, {"celsius": 400, "log10_per_second": {"r²SCAN+rVV10": -4.7, "CCSD(T) on a cluster": -7.7, "HSE06-D3(BJ)": -5.8, "rev-vdW-DF2": -5.0, "RPBE": -7.8, "ωB97M-V on a cluster": -7.0}, "spread_in_decades": 3.0}]}, {"of": "From the adsorbed complex over the saddle. The molecule can desorb instead, so this doesn't rank gases by how readily they react.", "rates": [{"celsius": 100, "log10_per_second": {"r²SCAN+rVV10": -8.8, "CCSD(T) on a cluster": -13.7, "HSE06-D3(BJ)": -10.4, "rev-vdW-DF2": -8.5, "RPBE": -9.3, "ωB97M-V on a cluster": -12.6}, "spread_in_decades": 5.2}, {"celsius": 200, "log10_per_second": {"r²SCAN+rVV10": -4.3, "CCSD(T) on a cluster": -8.2, "HSE06-D3(BJ)": -5.6, "rev-vdW-DF2": -4.0, "RPBE": -4.7, "ωB97M-V on a cluster": -7.3}, "spread_in_decades": 4.2}, {"celsius": 300, "log10_per_second": {"r²SCAN+rVV10": -1.3, "CCSD(T) on a cluster": -4.5, "HSE06-D3(BJ)": -2.4, "rev-vdW-DF2": -1.1, "RPBE": -1.7, "ωB97M-V on a cluster": -3.8}, "spread_in_decades": 3.4}, {"celsius": 400, "log10_per_second": {"r²SCAN+rVV10": 0.7, "CCSD(T) on a cluster": -2.0, "HSE06-D3(BJ)": -0.2, "rev-vdW-DF2": 0.9, "RPBE": 0.4, "ωB97M-V on a cluster": -1.4}, "spread_in_decades": 2.9}]}]}, "notes": ["HSE06-D3(BJ)'s exact exchange is on VASP's coarser grid (PRECFOCK = Fast). "], "states": {"about": "All of these are r²SCAN+rVV10's, unless a key names another method. An atom's number is its place in the cell, and a bonded neighbour is any atom within about 1.3 times the sum of the covalent radii, which at a saddle can be a mere contact. Energies count from the surface before the step, with any arriving gas far away. An imaginary wavenumber is from DFT's curvature along a direction that the optimiser's model gave, so its size is roughly a lower limit. Stiff vibrations are the harmonic ones above 1300 cm⁻¹, of the atoms around the reacting bonds alone. A slab's gap and edges are those of the whole thin slab at its k-points, surface states and underside included, so they aren't the material's own. Where a molecule has no bound empty level, its LUMO is a state of its box. The dipole is the whole cell's, and is positive where its positive end is on top. Bader's charges are from VASP's smooth valence density, in basins that critic2 found, and in tests lay up to 0.23 e from those of our DFT code (about 6% of Si's, and 10% of H's). ", "in_order": [{"state": "the surface before the step", "is": "a minimum", "lengths_Å": {"H108–H112": 3.97, "O97–H108": 0.98, "Si111–H112": 1.46}, "stiff_vibrations_per_cm": [2319, 3428, 3551, 3754], "bonded_neighbours_Å": {"O97": "H108 0.98, Si73 1.62", "H108": "O97 0.98", "Si111": "H112 1.46, O104 1.61, O113 1.64, O115 1.64", "H112": "Si111 1.46"}, "bader_charges_e": {"O97": -1.52, "H108": 0.71, "Si111": 3.09, "H112": -0.64}, "gap_eV": {"r²SCAN+rVV10": 6.73, "HSE06-D3(BJ)": 7.79}, "band_edges_from_the_vacuum_eV": {"r²SCAN+rVV10": {"highest_filled": -8.21, "lowest_empty": -1.48}, "HSE06-D3(BJ)": {"highest_filled": -9.1, "lowest_empty": -1.31}}, "dipole_e_Å": -0.04}, {"state": "the arriving gas", "is": "a molecule of H₂O", "lengths_Å": {"O118–H119": 0.96}, "stiff_vibrations_per_cm": [1629, 3778, 3882], "bonded_neighbours_Å": {"O118": "H119 0.96, H120 0.96", "H119": "O118 0.96"}, "bader_charges_e": {"O118": -1.25, "H119": 0.62}, "homo_lumo_gap_eV": {"r²SCAN+rVV10": 7.19, "HSE06-D3(BJ)": 7.95}}, {"state": "the adsorbed complex", "is": "a minimum off the path, the lowest that was found with the gas whole, which may lie at another site", "energy_eV": -0.77, "lengths_Å": {"O118–H119": 0.96, "O118–H102": 1.78, "H120–O107": 1.8}, "stiff_vibrations_per_cm": [1654, 2313, 3422, 3432, 3548, 3676, 3825], "bonded_neighbours_Å": {"H102": "O99 0.97", "O107": "H110 0.97, Si84 1.64", "O118": "H119 0.96, H120 0.98", "H119": "O118 0.96", "H120": "O118 0.98"}, "bader_charges_e": {"H102": 0.71, "O107": -1.49, "O118": -1.34, "H119": 0.66, "H120": 0.7, "sum over the atoms from the gas": 0.03}, "gap_eV": {"r²SCAN+rVV10": 6.56, "HSE06-D3(BJ)": 7.56}, "dipole_e_Å": 0.26}, {"state": "the path's start", "is": "a minimum", "energy_eV": 0.15, "lengths_Å": {"Si111–O118": 2.83, "H119–O97": 4.47, "H108–H112": 1.6, "O118–H119": 0.97, "O97–H108": 0.97, "Si111–H112": 1.47}}, {"state": "the saddle", "is": "a saddle", "energy_eV": 0.99, "lengths_Å": {"Si111–O118": 1.75, "H119–O97": 1.35, "H108–H112": 1.04, "O118–H119": 1.08, "O97–H108": 1.18, "Si111–H112": 1.83}, "angles_deg": {"H119–O118–Si111": 116, "H112–Si111–O118": 80, "O118–H119–O97": 159, "H108–O97–H119": 79, "O97–H108–H112": 159, "Si111–H112–H108": 119}, "imaginary_wavenumber_per_cm": 930, "stiff_vibrations_per_cm": [1425, 1715, 1822, 2013, 3455, 3853, 3872], "bonded_neighbours_Å": {"O97": "H108 1.18, Si73 1.61", "H108": "O97 1.18", "Si111": "O115 1.63, O104 1.65, O113 1.65, O118 1.75, H112 1.83", "H112": "Si111 1.83", "O118": "H120 0.98, H119 1.08, Si111 1.75", "H119": "O118 1.08"}, "bader_charges_e": {"O97": -1.45, "H108": 0.48, "Si111": 3.19, "H112": -0.54, "O118": -1.46, "H119": 0.69}, "gap_eV": {"r²SCAN+rVV10": 5.55, "HSE06-D3(BJ)": 6.38}, "dipole_e_Å": -0.17}, {"state": "the path's end", "is": "a minimum", "energy_eV": -1.01, "lengths_Å": {"Si111–O118": 1.64, "H119–O97": 0.98, "H108–H112": 0.75, "O118–H119": 1.71, "O97–H108": 2.67, "Si111–H112": 3.42}, "stiff_vibrations_per_cm": [3366, 3485, 3809, 3858, 4299], "bonded_neighbours_Å": {"O97": "H119 0.98, Si73 1.60", "H108": "H112 0.75", "Si111": "O115 1.62, O113 1.62, O104 1.63, O118 1.64", "H112": "H108 0.75", "O118": "H120 0.98, Si111 1.64", "H119": "O97 0.98"}, "bader_charges_e": {"O97": -1.53, "H108": 0.03, "Si111": 3.22, "H112": -0.02, "O118": -1.5, "H119": 0.71}, "gap_eV": {"r²SCAN+rVV10": 6.51, "HSE06-D3(BJ)": 7.63}, "dipole_e_Å": 0.06}, {"state": "the surface after the step", "is": "a minimum", "lengths_Å": {"Si111–O118": 1.63, "H119–O97": 0.98, "O118–H119": 1.71}, "stiff_vibrations_per_cm": [3384, 3486, 3816, 3864], "bonded_neighbours_Å": {"O97": "H119 0.98, Si73 1.60", "Si111": "O115 1.62, O113 1.62, O104 1.63, O118 1.63", "O118": "H120 0.98, Si111 1.63", "H119": "O97 0.98"}, "bader_charges_e": {"O97": -1.53, "Si111": 3.22, "O118": -1.5, "H119": 0.71}, "gap_eV": {"r²SCAN+rVV10": 6.46, "HSE06-D3(BJ)": 7.54}, "band_edges_from_the_vacuum_eV": {"r²SCAN+rVV10": {"highest_filled": -7.9, "lowest_empty": -1.44}, "HSE06-D3(BJ)": {"highest_filled": -8.84, "lowest_empty": -1.3}}, "dipole_e_Å": 0.04}, {"state": "the leaving gas", "is": "a molecule of H₂", "lengths_Å": {"H108–H112": 0.74}, "stiff_vibrations_per_cm": [4379], "bonded_neighbours_Å": {"H108": "H112 0.74", "H112": "H108 0.74"}, "bader_charges_e": {"H108": 0.03, "H112": -0.03}, "homo_lumo_gap_eV": {"r²SCAN+rVV10": 10.86, "HSE06-D3(BJ)": 11.46}}]}, "structures": {"about": "Positions in Å of the reacting groups and the atoms that hold them, with the vacuum along +z. The slab is periodic in its plane, so two bonded atoms may be printed a cell apart. The minima and saddles are r²SCAN+rVV10's.", "the path's start": "Si73 4.87 7.40 12.39; O97 4.74 7.94 13.90; O104 5.03 11.67 14.29; H108 5.41 8.51 14.30; Si111 6.15 11.05 15.32; H112 6.32 9.63 15.00; O113 7.58 11.82 15.07; O115 5.54 11.24 16.80; O118 8.17 9.85 16.91; H119 8.36 9.21 16.21; H120 8.64 10.64 16.62", "the saddle": "Si73 4.85 7.39 12.39; O97 4.81 7.91 13.92; O104 4.84 11.62 14.23; H108 4.21 8.82 14.39; Si111 5.38 10.73 15.51; H112 4.00 9.64 15.01; O113 6.82 11.46 15.86; O115 4.55 10.95 16.90; O118 6.24 9.23 15.31; H119 5.76 8.49 14.67; H120 7.21 9.23 15.16", "the path's end": "Si73 4.86 7.41 12.42; O97 4.67 7.92 13.93; O104 5.02 11.60 14.24; H108 2.98 9.32 15.44; Si111 6.05 11.12 15.41; H112 2.93 9.84 15.97; O113 7.51 11.82 15.25; O115 5.27 11.49 16.78; O118 6.30 9.51 15.37; H119 5.29 8.49 14.44; H120 7.17 9.19 15.07"}, "notes_on_the_results": {"doubts": ["The path's start lies 0.92 eV above the adsorbed complex. No path up to it was converged, so a higher saddle may lie there. Or a much easier way may start from that complex."]}, "run_times": ["search for the lowest product with the learned potential PET-MAD and D3(BJ), 4 runs (120 to 141 atoms): 413 to 885 s each on 16 vCPUs (AMD EPYC, Intel Xeon).", "first guesses at the step's saddles with the learned potential PET-MAD and D3(BJ), 4 runs (120 to 141 atoms): 340 to 659 s each on 16 vCPUs (AMD EPYC, Intel Xeon).", "relaxations with a learned potential, and not DFT, 5 runs (117 to 131 atoms): 21 to 60 s each on one shared H100.", "checks of the proposed structures with the learned potential PET-MAD and D3(BJ), 5 runs (120 to 141 atoms): 57 to 183 s each on 8 vCPUs (AMD EPYC, Intel Xeon).", "search for the step's paths with the learned potential PET-MAD and D3(BJ) (120 atoms): 3,425 s on 16 vCPUs (Intel Xeon).", "searches for saddles and their ends with a learned potential, and not DFT, 3 runs (120 atoms): 29 to 113 s each on one shared H100.", "single points of a molecule or a capped cluster in HSE06-D3(BJ), ωB97M-V, r²SCAN+rVV10, in a triple-zeta basis, in PySCF, 7 runs (2 to 17 atoms): 4 to 94 s each on 8 vCPUs (AMD EPYC).", "CCSD(T) of a molecule or a capped cluster in a triple-zeta basis, with MP2 in a quadruple-zeta one, in PySCF, 3 runs (2 to 14 atoms): 4 to 161 s each on 8 vCPUs (AMD EPYC).", "CCSD(T) of a molecule or a capped cluster in a triple-zeta basis, with MP2 in a quadruple-zeta one, in PySCF, 4 runs (15 to 17 atoms): 305 to 330 s each on 16 vCPUs (Intel Xeon)."]}